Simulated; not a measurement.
{"formula": "Ba4TeSe2S", "space_group": "Imma", "property": "effective masses", "method": {"name": "r²SCAN+rVV10 without spin–orbit coupling or phonons, as the bare bands' conductivity masses, averaged over each edge's carriers at 300 K", "program": "The DFT code and BoltzTraP2 26.3.1", "known_error": "In our tests against HSE06 with spin–orbit coupling, r²SCAN's mean masses were 8% off for the electrons of 12 semiconductors and 13% off for the holes of nine, which were mostly too light."}, "notes": ["A carrier's mass is the harmonic mean over directions.", "The distance to the next band is the least at one k-point, among the states within 0.1 eV of the edge.", "Spin–orbit coupling on its heavy atoms can change the masses markedly.", "The remaining notes are on the crystal's structure and ground state.", "The gap in r²SCAN+rVV10 is typically 20 to 30% too narrow, by our tests.", "With spin–orbit coupling a gap in r²SCAN+rVV10 is usually too narrow, so it needn't be nearer the real one than the gap without."], "structure": {"cell": {"a": 9.42, "b": 9.427, "c": 13.33}, "sites": [["Ba", "8h", 0, 0.01, 0.747], ["Ba", "8i", 0.2448, 0.25, 0.5047], ["Te", "4c", 0.25, 0.25, 0.25], ["Se", "4a", 0, 0, 0], ["Se", "4d", 0.25, 0.25, 0.75], ["S", "4b", 0, 0, 0.5]], "relaxed_in": "r²SCAN+rVV10", "starting_structure": "a calculated one from the Alexandria database"}, "values": {"electron_mass_mₑ": 0.45, "electron_masses_by_direction_mₑ": {"along a": 0.42, "along b": 0.42, "along c": 0.52}, "electron_density_of_states_mass_mₑ": 0.78, "effective_density_of_conduction_states_at_300_K_per_cm3": 1.7e+19, "conduction_bottom_at": "Γ", "distance_to_the_next_conduction_band_eV": 0.0, "hole_mass_mₑ": 0.81, "hole_masses_by_direction_mₑ": {"along a": 0.6, "along b": 0.78, "along c": 1.4}, "hole_density_of_states_mass_mₑ": 1.1, "effective_density_of_valence_states_at_300_K_per_cm3": 2.8e+19, "valence_top_at": "Γ", "distance_to_the_next_valence_band_eV": 0.0}, "ground_state": {"method": "r²SCAN+rVV10", "program": "dft", "energy_above_hull_meV_per_atom": 32, "magnetic_order": "none"}, "run_times": {"this_property": ["r²SCAN+rVV10 single point with band energies, 6 runs (16 atoms, 16 k-points): from 13 s (bands at 27 k-points) to 55 s (bands at 250 k-points) on 16 vCPUs (AMD EPYC), summing to 4.4 min.", "BoltzTraP2, band interpolation and Boltzmann transport (16 atoms, 12 bands, 647 irreducible k-points): 16 s on 4 vCPUs (Intel Xeon).", "Together these used 72 vCPU-minutes."]}}